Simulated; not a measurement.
{"formula": "SrRu2O6", "space_group": "P-31m", "property": "a calculation that gave no result", "of": {"calculation": "a search for hops in a learned potential", "settings": {"ion": "O", "by": "interstitial"}}, "method": {"name": "a search for hops in a learned potential, for the crystal as relaxed in r²SCAN", "program": "UPET 0.3.1, and the DFT code"}, "notes": ["The remaining notes are on the crystal's structure and ground state.", "r²SCAN can choose the wrong magnetic order, or give one to a crystal that really has none."], "caution": "Some of these results are doubtful; see the notes after them.", "structure": {"cell": {"a": 5.216, "c": 5.255}, "sites": [["Sr", "1a", 0, 0, 0], ["Ru", "2d", "1/3", "2/3", 0.5], ["O", "6k", 0.379, 0, 0.2999]], "relaxed_in": "r²SCAN", "starting_structure": "a calculated one from the Materials Project"}, "ground_state": {"method": "r²SCAN", "program": "dft", "energy_above_hull_meV_per_atom": 0, "magnetic_order": "antiferromagnetic"}, "notes_on_the_results": {"notes": ["No barrier is given for interstitial O, since the search in the learned potential failed to reach the saddle of a hop that may decide the barrier. So DFT had no sound path to calculate. The search ran in the learned potential PET-OMat, in a supercell of 54 atoms that repeats every 9.0 Å, with the crystal's lattice held. The interstitial and its saddles were then relaxed again in a cell of 324 atoms (15.7 Å), whose energies are given. The potential has no notion of charge. The interstitial can rest in several forms. Form A is a pair of O atoms 1.42 Å apart that share one O site. Form B, which is 0.27 eV higher, is at (0.00, 0.46, 0.06), with 1 O at 1.41 Å. Form C, which is 0.45 eV higher, is a pair of O atoms 2.24 Å apart that share one O site. Energies are counted from the interstitial's lowest form. The interstitial's lowest hops are one from form C to form C, in which 3 atoms move together, by 0.95, 0.78 and 0.78 Å, with its saddle at 0.64 eV; one from form B to form C, in which 2 atoms move together, by 1.00 and 0.78 Å, at 0.70 eV; one from form A to form C, in which 3 atoms move together, by 1.21, 0.85 and 0.78 Å, at 0.70 eV; one from form A to form C, in which 2 atoms move together, by 1.14 and 0.89 Å, at 0.75 eV; one from form A to form B, in which 2 atoms move together, by 1.79 and 0.85 Å, at 0.76 eV (0.95 in the smaller cell). Of 40 candidate hops, 6 were followed to a saddle. As the potential relaxes them, without DFT, the hops that it followed to a saddle cross the crystal in the ab plane at 0.70 eV, which is at best an upper limit. That figure doesn't count as a value. As the potential relaxes it, a form of the interstitial has equivalent places 0.7 Å apart, which the search counts as one. No saddle was sought for the step between them, so if the path needs that step, the barrier may be higher. Halfway along, and roughly relaxed by the potential in the smaller cell, one hop whose saddle wasn't reached lies at 0.64 eV. The search broke down there, so that is no result. Every barrier, place, length and energy here, but the perfect crystal's, comes from structures that the learned potential relaxed and DFT didn't. Fixed settings of the search for hops, unless a run says otherwise: BFGS relaxes the defect's forms to 0.015 eV/Å or for 150 steps, whichever comes first. A band starts with 5 to 9 images between its ends, and has springs of 1 eV/Å² and the improved tangent. FIRE moves it to 0.3 eV/Å or for 25 steps, and then, with its top image climbing and looser limits for the others, to 0.04 eV/Å or for 80 steps. A band that passes a resting place is split there. A top image that hasn't settled is then moved on its own, by BFGS. A hop is given up if its ends relax to other places, if over 0.12 eV/Å is left on its top image, or if an atom jumps over 2.2 Å between images. In a larger cell BFGS relaxes each form and saddle to 0.01 eV/Å or for 110 steps, with a saddle kept from moving along its band. Any band still running 120 minutes into the search is stopped, and so is any relaxation at 180 minutes. Within one search, any second potential only recalculates the energies, with no atom moved, and its figures aren't given here.", "In hindsight, the atoms don't move in step in the hop whose moves are 1.21, 0.85 and 0.78 Å, though they're said to move together. At the top of its path, at least one of them has under a third of the fastest one's pace, for the length of its move.", "The remaining notes are on the crystal's structure and ground state.", "Without a U, the gap in r²SCAN of a compound with moments on an open d shell can be several times too narrow.", "The ground state leaves out spin–orbit coupling, which is strong on Ru, and can change or remove the moments, and with them the order and any gap."]}, "run_times": {"this_calculation": ["The learned potential PET-OMat, relaxations and nudged elastic bands for an interstitial's hops (55 atoms, at least 6 paths, minima and saddles relaxed again with 325 atoms): 48 min on 16 vCPUs (AMD EPYC)."]}}